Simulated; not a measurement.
{"formula": "CuAl3P2Se2", "space_group": "P-4m2", "property": "phonon spectrum", "method": {"name": "harmonic phonons by finite displacements in r²SCAN", "program": "The DFT code for the forces and phonopy 4.13 for the interpolation, with our own scripts for the force constants and sums", "known_error": "In our tests of r²SCAN on insulators without moments, the highest optical frequency at Γ, without any longitudinal shift, was typically 1.3% from the measured one (91 crystals) and the entropy at 298 K 1.2% (62), with nine in ten within about 6 and 4%, but one soft polar mode was 30% too low."}, "notes": ["The force constants are from frozen waves at 8 distinct wavevectors, on a superlattice that is at least 11 Å across.", "The LO–TO splitting is from Born charges and ε∞ found by perturbation theory with r²SCAN.", "The optical frequencies at Γ are without the shift of the longitudinal modes.", "The sums over the modes are given whether or not the crystal survives to each temperature, and leave out anharmonicity and thermal expansion.", "An instability between the calculated wavevectors could be missed, as could a weak one to a uniform strain.", "The Debye temperature is that of a Debye spectrum with the same mean frequency, and can lie far from the usual one, which rests on the sound waves.", "The dispersion's lines are in the reciprocal axes of the conventional cell, and run from Γ up to the wave that doubles the primitive cell. A point with * is interpolated, which is least sure for the lowest branches, and can make a real mode imaginary. At ζ = 0 the longitudinal modes have their shift for that direction.", "The remaining notes are on the crystal's structure and ground state.", "r²SCAN puts Cu's and Ag's filled d levels too high, so such a compound's gap is typically 0.6 to 1.1 eV too narrow, and can close."], "values": {"has_imaginary_modes": false, "highest_frequency_cm-1": 485, "optical_frequencies_at_gamma_cm-1": [65, 65, 101, 101, 140, 140, 142, 147, 189, 189, 203, 296, 325, 325, 408, 413, 413, 430, 430, 454, 455], "highest_longitudinal_frequency_at_gamma_cm-1": 485, "frequencies_at_zone_boundary_cm-1": {"Z": [45, 45, 53, 53, 76, 88, 97, 97, 141, 141, 168, 189, 189, 209, 295, 325, 325, 414, 414, 416, 429, 429, 455, 485], "X": [50, 68, 75, 79, 114, 124, 130, 144, 168, 168, 187, 207, 223, 284, 305, 328, 370, 383, 404, 411, 419, 423, 424, 430], "R": [50, 76, 80, 85, 114, 124, 125, 135, 164, 175, 187, 205, 228, 281, 307, 328, 366, 383, 404, 411, 419, 423, 424, 431], "M": [60, 89, 89, 122, 142, 170, 172, 172, 186, 187, 187, 213, 253, 268, 343, 349, 349, 386, 398, 398, 408, 408, 408, 415], "A": [62, 92, 92, 132, 133, 165, 170, 170, 187, 187, 193, 211, 256, 265, 343, 353, 353, 386, 393, 393, 408, 409, 409, 416]}, "dispersion_cm-1": {"(ζ, 0, 0)": {"ζ = 0": [0, 0, 0, 65, 65, 101, 101, 140, 140, 142, 147, 189, 191, 203, 296, 325, 335, 408, 413, 413, 430, 454, 455, 470], "ζ = 1/8*": [29, 40, 54, 68, 81, 101, 110, 140, 140, 154, 165, 189, 195, 207, 292, 325, 341, 398, 414, 416, 430, 443, 447, 468], "ζ = 1/4*": [47, 67, 73, 75, 101, 105, 125, 139, 150, 170, 189, 197, 201, 232, 292, 327, 352, 382, 411, 415, 428, 430, 434, 458], "ζ = 3/8*": [50, 68, 79, 79, 106, 120, 132, 139, 165, 170, 188, 206, 216, 267, 304, 328, 361, 379, 402, 417, 420, 425, 429, 439], "ζ = 1/2": [50, 68, 75, 79, 114, 124, 130, 144, 168, 168, 187, 207, 223, 284, 305, 328, 370, 383, 404, 411, 419, 423, 424, 430]}, "(ζ, ζ, 0)": {"ζ = 0": [0, 0, 0, 65, 65, 101, 101, 140, 140, 142, 147, 189, 191, 203, 296, 325, 335, 408, 413, 413, 430, 454, 455, 470], "ζ = 1/8*": [46, 50, 61, 78, 94, 110, 115, 149, 152, 161, 167, 193, 194, 209, 288, 329, 342, 390, 414, 417, 426, 437, 440, 469], "ζ = 1/4": [60, 74, 79, 104, 120, 140, 152, 167, 174, 180, 198, 202, 212, 237, 287, 339, 354, 362, 389, 409, 415, 427, 428, 458], "ζ = 3/8*": [62, 87, 89, 125, 131, 162, 168, 170, 182, 187, 193, 211, 252, 254, 316, 347, 355, 375, 382, 395, 410, 417, 420, 435], "ζ = 1/2": [60, 89, 89, 122, 142, 170, 172, 172, 186, 187, 187, 213, 253, 268, 343, 349, 349, 386, 398, 398, 408, 408, 408, 415]}, "(0, 0, ζ)": {"ζ = 0": [0, 0, 0, 65, 65, 101, 101, 140, 140, 143, 147, 189, 189, 207, 296, 325, 325, 413, 413, 416, 430, 430, 455, 485], "ζ = 1/8*": [14, 14, 21, 64, 64, 100, 100, 132, 140, 140, 155, 189, 189, 207, 296, 325, 325, 413, 413, 416, 430, 430, 455, 485], "ζ = 1/4*": [27, 27, 42, 62, 62, 99, 99, 118, 140, 140, 162, 189, 189, 208, 296, 325, 325, 413, 413, 416, 430, 430, 455, 485], "ζ = 3/8*": [38, 38, 57, 57, 61, 97, 97, 101, 141, 141, 166, 189, 189, 208, 295, 325, 325, 413, 413, 416, 429, 429, 455, 485], "ζ = 1/2": [45, 45, 53, 53, 76, 88, 97, 97, 141, 141, 168, 189, 189, 209, 295, 325, 325, 414, 414, 416, 429, 429, 455, 485]}}, "density_of_states": {"bin_width_cm-1": 25, "percent_of_modes": [0, 1, 7, 7, 6, 7, 10, 9, 5, 2, 2, 2, 2, 5, 5, 5, 13, 7, 2, 0]}, "mean_frequency_cm-1": 247, "mean_frequency_by_element_cm-1": {"Cu": 120, "Al": 308, "P": 305, "Se": 162}, "debye_temperature_of_the_mean_frequency_K": 474, "widest_gap_cm-1": 0, "zero_point_energy_meV_per_atom": 46.0, "vibrational_free_energy_meV_per_atom": {"50 K": 46, "100 K": 43, "200 K": 29, "298 K": 6, "600 K": -106, "1000 K": -311}, "vibrational_entropy_J_per_K_mol_atoms": {"50 K": 2.5, "100 K": 8.1, "200 K": 18.6, "298 K": 26.7, "600 K": 42.9, "1000 K": 55.3}, "isochoric_heat_capacity_J_per_K_mol_atoms": {"50 K": 5.0, "100 K": 11.4, "200 K": 18.8, "298 K": 21.7, "600 K": 24.0, "1000 K": 24.6}, "isochoric_specific_heat_at_298_K_J_per_g_K": 0.476, "mean_on_site_force_constant_N_per_m": {"Cu": 66, "Al": 173, "P": 198, "Se": 152}, "rms_displacement_along_one_axis_at_298_K_Å": {"Cu": 0.127, "Al": 0.088, "P": 0.082, "Se": 0.091}, "rms_displacement_along_one_axis_at_0_K_Å": {"Cu": 0.053, "Al": 0.052, "P": 0.048, "Se": 0.042}, "rms_displacement_by_axis_at_298_K_Å": {"Cu": {"c": 0.128, "perpendicular to c": 0.127}, "Al": {"c": 0.09, "perpendicular to c": 0.087}, "P": {"c": 0.084, "perpendicular to c": 0.081}, "Se": {"c": 0.088, "perpendicular to c": 0.093}}}, "structure": {"cell": {"a": 3.891, "c": 11.126}, "sites": [["Cu", "1a", 0, 0, 0], ["Al", "1d", 0, 0, 0.5], ["Al", "2f", 0.5, 0.5, 0.2558], ["P", "2g", 0, 0.5, 0.3773], ["Se", "2g", 0, 0.5, 0.8731]], "relaxed_in": "r²SCAN", "starting_structure": "a calculated one, made by putting other elements into a structure from the Materials Project or the Crystallography Open Database and relaxing it with the learned potential PET-OMat"}, "ground_state": {"method": "r²SCAN", "program": "dft", "energy_above_hull_meV_per_atom": 6, "magnetic_order": "none"}, "notes_on_the_results": {"notes": ["The zone's boundary is listed only where a wave doubles the cell. The softest mode there has 47% of its kinetic energy on Cu and 43% on Se, and moves the atoms mostly perpendicular to c. Cu moves furthest.", "The spectrum has no gap wider than 6 cm⁻¹."]}, "run_times": {"this_property": ["r²SCAN single point, 11 runs (8 atoms, 128 k-points): 10 to 26 s each on 4 vCPUs (AMD EPYC), summing to 3.4 min.", "r²SCAN single point, 40 runs: from 12 s (16 atoms, 64 k-points) to 31 s (32 atoms, 32 k-points) on 16 vCPUs (AMD EPYC), summing to 12 min.", "r²SCAN DFPT permittivity and Born charges with their ground state (8 atoms, 128 k-points, further k-points of its own for the field's response): 25 s on 16 vCPUs (AMD EPYC).", "phonopy, phonon spectrum and thermal properties from given force constants (8 atoms): 2 s on 4 vCPUs (AMD EPYC).", "phonopy, phonon density of states from given force constants (8 atoms): 2 s on 4 vCPUs (AMD EPYC).", "phonopy, phonon dispersion from given force constants (8 atoms): 1 s on 4 vCPUs (AMD EPYC).", "Together these used 3.6 vCPU-hours."]}}